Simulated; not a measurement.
{"formula": "Sc8Se", "space_group": "P-62m", "property": "surface energy and work function", "of": {"face": "(1 0 -1 0)", "terminations": ["Sc, with Sc at 0.51 Å and Sc at 0.95 Å beneath it as cut", "Sc2Se, with Sc at 1.89 Å beneath it as cut"]}, "method": {"name": "r²SCAN on a slab", "program": "dft", "known_error": "In our r²SCAN tests, work functions were 0.2 eV too low on average and up to 0.7 (37 faces of 16 crystals), and five elements' mean surface energies within 21% of measurement; compounds' are untested."}, "notes": ["The surface stress is rough: in our test on one face of a metal, it went from 0.8 to 1.9 N/m with the mesh and the thickness.", "The cut breaks 24.0 Sc–Sc (3.10 to 3.38 Å) and 10.3 Sc–Se (2.80 to 3.28 Å) bonds per nm², for the two new faces together.", "The slab's two sides differ, so its energy and stress are their means, and any pair of numbers is in the order of the terminations.", "The slab is bare and stoichiometric. A learned potential (PET-OMat) chose its cut and starting positions, from which r²SCAN relaxed it, with its middle held. A reconstruction may have been missed, and no other thickness was tried."], "values": {"mean_surface_energy_J_per_m2": 1.22, "work_function_eV": [3.32, 3.3], "mean_tensile_surface_stress_averaged_over_directions_N_per_m": 0.8, "outer_atoms_move_out_from_slab_middle_A": [{"Sc": -0.12}, {"Sc": -0.05, "Se": -0.12}]}, "structure": {"cell": {"a": 8.313, "c": 3.511}, "sites": [["Sc", "2c", "1/3", "2/3", 0], ["Sc", "3f", 0.2629, 0, 0], ["Sc", "3g", 0.6053, 0, 0.5], ["Se", "1b", 0, 0, 0.5]], "relaxed_in": "r²SCAN", "starting_structure": "a guess, made by putting other elements into another crystal's structure, and relaxing or resizing it with learned potentials", "slab": {"atoms": 18, "thickness_A": 14.4, "surface_cell": {"a": 3.51, "b": 8.31, "gamma": 90.0}}}, "ground_state": {"method": "r²SCAN", "program": "dft", "energy_above_hull_meV_per_atom": 12, "magnetic_order": "none"}, "notes_on_the_results": {"notes": ["Another cut of this face gives 1.24 J/m²."]}, "run_times": {"this_property": ["The learned potential PET-OMat, first guess at the structure, which DFT may not use (9 atoms): 8 s on 4 vCPUs (AMD EPYC).", "The learned potential PET-OMat, screening and relaxations of candidate slabs, 3 runs (at most 112 atoms): from 27 s (1 face) to 2.8 min (8 faces) on 16 vCPUs (AMD EPYC), summing to 4.3 min.", "r²SCAN relaxation in a fixed cell, 5 runs (cell with vacuum): from 32 s (27 atoms, 25 k-points, 5 steps) to 6.1 min (54 atoms, 22 k-points, 5 steps) on 16 vCPUs (AMD EPYC), summing to 9.9 min.", "r²SCAN single point, 7 runs: from 29 s (27 atoms, 49 k-points, cell with vacuum) to 3.5 min (54 atoms, 32 k-points, cell with vacuum) on 16 vCPUs (AMD EPYC), summing to 9.8 min.", "r²SCAN single point, 3 runs (9 atoms): from 33 s (931 k-points) to 1.9 min (1,120 k-points) on 4 vCPUs (AMD EPYC), summing to 3.6 min.", "Together these used 6.6 vCPU-hours.", "These runs were for 5 cuts of its faces together."]}}